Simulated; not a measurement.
{"formula": "Sc11Mg9Rh4", "space_group": "Cmmm", "property": "magnetic ground state among collinear orders", "method": {"name": "r²SCAN", "program": "dft", "known_error": "On metals with no moment on V to Ni or in an f shell in our tests, it told rightly whether a magnet has a net moment or is an antiferromagnet in 4 of 7, gave moments to 7 of 18 that have no magnetic order, and made weak magnets' moments several times too large. Its competing phases and elements may have used any of our builds. Put on one zero, their energies agreed within 0.13 meV per atom in nine of ten, but about one magnetic run in fifty ended in another state."}, "notes": ["The moments are spins alone, and a site's is that within a sphere whose radius is about 0.4 of its atom's shortest bond.", "A label such as Sc1 counts that element's sites, in the structure's order."], "caution": "Some of these results are doubtful; see the notes after them.", "structure": {"cell": {"a": 13.957, "b": 21.03, "c": 3.457}, "sites": [["Sc", "2a", 0, 0, 0], ["Sc", "4g", 0.3069, 0, 0], ["Sc", "4i", 0, 0.1549, 0], ["Sc", "4i", 0, 0.3672, 0], ["Sc", "8p", 0.2459, 0.3348, 0], ["Mg", "2c", 0.5, 0, 0.5], ["Mg", "8q", 0.11, 0.2554, 0.5], ["Mg", "8q", 0.1448, 0.0731, 0.5], ["Rh", "8q", 0.1434, 0.4019, 0.5]], "relaxed_in": "r²SCAN", "starting_structure": "a calculated one from the Alexandria database"}, "values": {"magnetic_order": "ferromagnetic", "kind_of_order_is_decided_in_this_method": false, "net_moment_μB_per_formula_unit": 0.88, "magnetisation_T": 0.02, "site_moments_μB": {"Sc1": 0.29, "Sc3": 0.16}, "spin_polarisation_at_fermi_level_percent": -1, "list_of_orders": [{"order": "spins opposed in all of the Sc3–Sc3 pairs at 8.05 Å", "energy_meV_per_magnetic_atom": -0.7}, {"order": "spins opposed in half of the Sc3–Sc3 pairs at 8.05 Å", "energy_meV_per_magnetic_atom": -0.1}, {"order": "parallel spins", "energy_meV_per_magnetic_atom": 0}, {"order": "no moments", "energy_meV_per_magnetic_atom": 8.4}]}, "ground_state": {"method": "r²SCAN", "program": "dft", "energy_above_hull_meV_per_atom": 8}, "notes_on_the_results": {"notes": ["By their coarse meshes of k-points, the list's energies can be several meV off.", "The polarisation is averaged over about 0.1 eV, and is negative since it favours the minority spin.", "The magnetic order is undecided, since the lowest states are too close to rank with confidence. One of them has opposed spins and no net moment, and the values are for another. DFT often gives a metal weak moments that the real one lacks, so this one's may not be real.", "No state is clearly lower than this one, of those found from 13 collinear starts. The list's distances and energies, per magnetic atom, are from rougher runs with fewer k-points, on the structure relaxed from parallel spins. With the two compared states relaxed and with the full k-points, the best other state lies 0.1 meV per magnetic atom lower. That is so slight that parallel spins are shown by convention. The atoms that count as magnetic here are 3/11 of the Sc."]}}